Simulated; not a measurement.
{"formula": "Ba2SeO5", "space_group": "I4mm", "property": "surface energy and band edges", "of": {"face": "(1 0 0)", "termination": "2 O, with Ba2SeO at 1.22 Å beneath it as cut"}, "method": {"name": "r²SCAN on a slab, with HSE06 for the band edges that are marked so", "program": "dft", "known_error": "In our tests on ten faces, ionisation energies were on average 0.4 eV off in HSE06 and 0.8 in r²SCAN, and up to 1.1 and 1.7 too low (MgO), and seven faces' affinities 0.3 and 0.4 eV off on average, and up to 0.9 and 1.2; the surface energy is untested."}, "notes": ["The band edges are the crystal's own, and leave out the face's states in the gap.", "The cut breaks 21.8 Ba–O (2.74 to 3.03 Å) bonds per nm², for the two new faces together.", "The slab is bare and stoichiometric. A learned potential (PET-OMat) chose its cut and starting positions, from which r²SCAN relaxed it, with its middle held. A reconstruction may have been missed.", "The remaining notes are on the crystal's structure and ground state.", "The gap in r²SCAN is typically 20 to 30% too narrow, by our tests."], "caution": "Some of these results are doubtful; see the notes after them.", "values": {"surface_energy_J_per_m2": 0.59, "ionisation_energy_eV": 5.95, "electron_affinity_eV": 3.34, "ionisation_energy_hse06_eV": 6.82, "electron_affinity_hse06_eV": 2.96, "gap_at_face_eV": 2.35, "filled_surface_states_above_valence_top_eV": 0.26, "tensile_surface_stress_averaged_over_directions_N_per_m": 0.3, "outer_atoms_move_out_from_slab_middle_A": {"O": {"least": -1.08, "greatest": -0.25}}}, "structure": {"cell": {"a": 5.99, "c": 7.648}, "sites": [["Ba", "4b", 0, 0.5, 0], ["Se", "2a", 0, 0, 0.2294], ["O", "2a", 0, 0, 0.0107], ["O", "8c", 0.2044, 0.2044, 0.2781]], "relaxed_in": "r²SCAN", "starting_structure": "a calculated one from the Alexandria database", "slab": {"atoms": 96, "thickness_A": 18.0, "surface_cell": {"a": 7.65, "b": 11.98, "gamma": 90.0}}}, "ground_state": {"method": "r²SCAN", "program": "dft", "energy_above_hull_meV_per_atom": 28, "magnetic_order": "none"}, "notes_on_the_results": {"notes": ["Relaxing moves O atoms by up to 2.1 Å, so the values are of a face that has rearranged, and may no longer end as it was cut."]}, "run_times": {"this_property": ["The learned potential PET-OMat, first guess at the structure, which DFT may not use (8 atoms): 7 s on 4 vCPUs (Intel Xeon).", "The learned potential PET-OMat, screening and relaxations of candidate slabs, 4 runs (at most 128 atoms): from 97 s (1 face) to 5.5 min (12 faces) on 16 vCPUs, summing to 11 min.", "r²SCAN single point, 11 runs (cell with vacuum): from 12 s (40 atoms, 12 k-points) to 62 s (56 atoms, 12 k-points) on 16 vCPUs, summing to 6.1 min.", "r²SCAN single point, 4 runs: from 11 s (8 atoms, 96 k-points) to 27 s (16 atoms, 54 k-points) on 4 vCPUs (Intel Xeon), summing to 75 s.", "r²SCAN relaxation in a fixed cell, 6 runs (6 k-points, cell with vacuum): from 14 s (40 atoms, 7 steps) to 2.4 min (96 atoms, 8 steps) on 16 vCPUs, summing to 8.3 min.", "r²SCAN single point with band energies, 3 runs (cell with vacuum): from 82 s (96 atoms, 6 k-points, bands at 17 k-points) to 3.1 min (56 atoms, 12 k-points, bands at 22 k-points) on 16 vCPUs, summing to 7.0 min.", "r²SCAN single point with band energies (8 atoms, 75 k-points, bands at 1 k-point): 9 s on 4 vCPUs (Intel Xeon).", "HSE06 single point with band energies (8 atoms, 75 k-points, bands at 2 k-points): 32 s on 16 vCPUs (Intel Xeon).", "HSE06 single point (64 atoms, 4 k-points, cell with vacuum): 2.5 min on 16 vCPUs (Intel Xeon).", "Together these used 9.5 vCPU-hours.", "These runs were for 5 cuts of its faces together."]}}